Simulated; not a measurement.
{"formula": "Sc4SbAsSe2", "space_group": "P2/m", "property": "plasma frequency and Fermi velocity", "method": {"name": "r²SCAN", "program": "The DFT code and BoltzTraP2 26.3.1", "known_error": "In our tests on 28 metals, its plasma frequencies missed the measured ones by 13% in the median and were mostly too high, most of all in the magnets Fe and FeSn, at 1.7 and 2.6 times the measured."}, "notes": ["BoltzTraP2 interpolated the bands from 2403 irreducible k-points. The sums over the Fermi surface are at 300 K, without spin–orbit coupling. The plasma frequency is Drude's, unscreened. All electrons are taken to have one mean free path λ, which isn't calculated. Correlations that make electrons heavier are left out."], "values": {"plasma_frequency_eV": 4.01, "rms_fermi_velocity_1e5_m_per_s": 5.37, "resistivity_times_mean_free_path_1e-16_ohm_m2": 17.3, "lowest_plasma_frequency_eV": 3.67, "highest_plasma_frequency_eV": 4.25, "resistivity_times_mean_free_path_along_best_axis_1e-16_ohm_m2": 15.7, "resistivity_times_mean_free_path_along_worst_axis_1e-16_ohm_m2": 20.0}, "structure": {"cell": {"a": 6.826, "b": 3.935, "c": 6.857, "beta": 109.33}, "sites": [["Sc", "2m", 0.2433, 0, 0.7349], ["Sc", "2n", 0.2529, 0.5, 0.2656], ["Sb", "1a", 0, 0, 0], ["As", "1f", 0, 0.5, 0.5], ["Se", "1e", 0.5, 0.5, 0], ["Se", "1g", 0.5, 0, 0.5]], "relaxed_in": "r²SCAN", "starting_structure": "a calculated one from the Alexandria database"}, "ground_state": {"method": "r²SCAN", "program": "dft", "energy_above_hull_meV_per_atom": 40, "magnetic_order": "none"}, "notes_on_the_results": {"notes": ["The plasma frequency is 4.25 eV at 2° from a, 4.07 along b and 3.67 at 2° from the normal to the ab plane, with a root mean square of 4.01. On their own k-mesh, these sums have 0.46 states per eV and atom at the Fermi level.", "The resistivity times λ is 15.7 × 10⁻¹⁶ Ω m² at 3° from a, 16.7 along b and 20.0 at 3° from the normal to the ab plane, with a harmonic mean of 17.3."]}, "run_times": {"this_property": ["r²SCAN single point with band energies, 8 runs (8 atoms, 250 k-points): from 8 s (bands at 126 k-points) to 25 s (bands at 1,202 k-points) on 16 vCPUs, summing to 2.1 min.", "BoltzTraP2, band interpolation and Boltzmann transport, 4 runs (8 atoms, 6 bands): from 4 s (126 irreducible k-points) to 27 s (2,403 irreducible k-points) on 4 vCPUs (Intel Xeon), summing to 40 s.", "Together these used 37 vCPU-minutes."]}}